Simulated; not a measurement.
{"formula": "Ba2ZrS4", "space_group": "P2_1/m", "property": "relaxed structure and formation energy", "method": {"name": "r²SCAN+rVV10", "program": "dft"}, "notes": ["A learned potential took the relaxation's first steps, and DFT finished it. No distortion of lower symmetry was looked for, except any that an order of spins or orbitals brings, so the crystal may be unstable against one.", "The hull is built from a list of measured and predicted phases of these elements, in the same method. Most of those were relaxed by a learned potential and then loosely by DFT, which in a few left the potential's cell as it was.", "In our tests the cohesive energies of 22 transition metals missed by 0.4 eV per atom on average, and a compound carries its elements' errors in proportion.", "A label such as Ba1 counts that element's sites, in the structure's order.", "The formation energy is relative to bcc Ba, ω-Zr (lower in r²SCAN+rVV10 than its usual form) and orthorhombic S₈.", "The gap in r²SCAN+rVV10 is typically 20 to 30% too narrow, by our tests."], "structure": {"cell": {"a": 7.215, "b": 6.944, "c": 8.867, "beta": 109.06}, "sites": [["Ba", "2e", 0.2089, 0.25, 0.0497], ["Ba", "2e", 0.2771, 0.25, 0.5673], ["Zr", "2e", 0.768, 0.25, 0.2009], ["S", "2e", 0.5689, 0.25, 0.3711], ["S", "2e", 0.5895, 0.25, 0.9209], ["S", "4f", 0.0025, 0.0086, 0.7361]], "relaxed_in": "r²SCAN+rVV10", "before_relaxation": {"source": "a calculated one from the Alexandria database", "space_group": "P2_1/m", "cell": {"a": 7.352, "b": 7.111, "c": 8.905, "beta": 108.66}, "sites": [["Ba", "2e", 0.2083, 0.25, 0.0492], ["Ba", "2e", 0.2715, 0.25, 0.5661], ["Zr", "2e", 0.7622, 0.25, 0.1986], ["S", "2e", 0.5636, 0.25, 0.368], ["S", "2e", 0.5817, 0.25, 0.9211], ["S", "4f", 0.011, 0.0055, 0.7393]]}}, "values": {"formation_energy_eV_per_atom": -2.149, "energy_above_hull_meV_per_atom": 100, "cohesive_energy_eV_per_atom": 5.4, "band_gap_eV": 2.73, "gap_is_direct": true, "least_direct_gap_eV": 2.73, "density_g_per_cm3": 3.91, "volume_Å3_per_atom": 29.99, "magnetic_order": "none", "dimensions_of_bonding": 3, "is_polar": false, "nearest_neighbours_Å": {"Zr–S": 2.38, "Ba–S": 3.14}, "neighbours": {"Ba1": "8 S (6 at 3.17 to 3.32 and 2 at 3.74 Å) [1 more S at 4.24 Å]", "Ba2": "8 S at 3.14 to 3.63 Å", "Zr": "4 S (2 at 2.38, 1 at 2.39 and 1 at 2.40 Å) [ZrS₄ tetrahedron, angles 98 to 115°]", "S1": "1 Zr at 2.40 Å and 4 Ba (1 at 3.14, 1 at 3.17 and 2 at 3.63 Å)", "S2": "1 Zr at 2.39 Å and 4 Ba (1 at 3.21, 1 at 3.30 and 2 at 3.74 Å)", "S3": "1 Zr at 2.38 Å and 4 Ba at 3.17 to 3.32 Å"}, "shortest_distances_of_other_pairs_Å": {"Ba–Zr": 3.81}, "lowest_mixture_of_other_formulas": [{"formula": "Ba3Zr2S7", "space_group": "P4_2/mnm", "share_of_atoms": 0.857, "formation_energy_eV_per_atom": -2.214, "structure_is_from": "the Materials Project"}, {"formula": "BaS", "space_group": "Fm-3m", "share_of_atoms": 0.143, "formation_energy_eV_per_atom": -2.448, "structure_is_from": "the Materials Project"}], "energy_above_that_mixture_meV_per_atom": 98}, "notes_on_the_results": {"notes": ["Through its 8 S, Ba1 shares faces with 2 Ba, edges with 6 Ba and 4 Zr, and corners with 6 Ba. Through its 8 S, Ba2 shares faces with 2 Ba, edges with 6 Ba and 3 Zr, and corners with 6 Ba and 2 Zr. Through its 4 S, Zr shares edges with 7 Ba, and corners with 2 Ba.", "The crystal lies 100 meV per atom above another structure of this formula, one from the Materials Project in space group I4/mmm. That structure has a formation energy of −2.249 eV per atom and 27.7 Å³ per atom, and is listed with 7 atoms in its primitive cell. On its own mesh of k-points, that structure's gap is 0.9 eV in r²SCAN+rVV10 (a full calculation, which looks between those k-points, may find it up to 1 eV narrower, or closed). The Materials Project or the COD lists a sample in that space group.", "No moments survive from a start with parallel spins.", "The band gap is direct, at the zone-boundary point k = (0.5, 0, 0). Here k is in the reciprocal axes of the conventional cell."], "on_the_method": {"known_error": "On compounds with a large volume per atom in our tests, it missed measured formation enthalpies by 0.06 eV per atom and volumes by 1.7% on average. Its competing phases and elements may have used any of our builds. Put on one zero, their energies agreed within 0.13 meV per atom in nine of ten, but about one magnetic run in fifty ended in another state."}}, "run_times": {"relaxation_and_ground_state": ["The learned potential PET-MAD, first guess at the structure, which DFT may not use (14 atoms): 11 s on 4 vCPUs (AMD EPYC).", "r²SCAN+rVV10 single point (14 atoms, 24 k-points, spin-polarised): 21 s on 4 vCPUs (AMD EPYC).", "r²SCAN+rVV10 single point (14 atoms, 96 k-points): 8 s on 16 vCPUs (AMD EPYC).", "r²SCAN+rVV10 relaxation (14 atoms, 24 k-points, 6 steps): 9 s on 16 vCPUs (AMD EPYC).", "r²SCAN+rVV10 single point with band energies, 2 runs (14 atoms, 24 k-points): 8 s (bands at 18 k-points) and 11 s (bands at 77 k-points) on 16 vCPUs (AMD EPYC).", "Together these used 12 vCPU-minutes."]}}